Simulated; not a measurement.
{"material": "monolayer arsenene on TiN(100)", "family": "contacts to monolayer semiconductors", "design": {"channel": "arsenene", "contact": "TiN", "face": null}, "system": "monolayer arsenene on TiN(100)", "channel": "arsenene", "contact": "TiN", "contact_structure": "rock salt", "contact_face": "(100)", "method": "One unstrained sheet on a slab of the contact, relaxed in r²SCAN+rVV10 by our DFT code, with 0.1 eV of Gaussian smearing, from a structure that the learned potential PET-MAD had chosen and relaxed. The free sheet's HSE06 band edges, with spin–orbit shifts from r²SCAN in VASP, are placed by the electrostatic potential at the sheet's innermost atoms. The values are the cells' weighted mean.", "check_against_measurements": {"summary": "Against published spectra of 18 monolayers on clean conductors (such as those of Bruix et al.), hole barriers were 0.20 eV off (root mean square, and 0.64 at worst), and the change from one channel to another 0.13 eV off, while three monolayer transistors' electron barriers (Xing et al. and Liu et al.) were 0.16 to 0.63 eV under the calculated ones. The change from one contact to another is much less sure: in those spectra it was 0.23 eV off, no better than predicting no change (0.20), and in devices, mostly of thicker flakes that were calculated as one sheet, it was 0.34 eV off against 0.42, a gain that rests on one laboratory's series, with only 5 of 14 large calculated changes measured at half their size or more. One more measured contact gave no result, as its relaxation didn't settle. A later comparison, with one spectrum each of MoSSe, WSSe, PtTe₂, phosphorene, arsenene and PbI₂ (such as that of Sakano et al.), was worse: their hole barriers were 0.38 eV off (0.73 for phosphorene), and a change of channel 0.41 eV, against 0.73 for predicting none. Beyond those, only the dichalcogenides of Mo and W, PtSe₂, InSe and GaSe were compared. The other properties, the metallic compounds and most of the other contacts weren't.", "properties": {"electron barrier": {"bar": "missed, with an error of 0.23 eV in a change of contact in spectra, against 0.20 for predicting no change, though it met the bar in devices and, over all the spectra, for a change of channel", "least_change_taken_as_resolved": "0.45 eV"}, "hole barrier": {"bar": "missed, with an error of 0.23 eV in a change of contact in spectra, against 0.20 for predicting no change, though it met the bar in devices and, over all the spectra, for a change of channel", "least_change_taken_as_resolved": "0.45 eV"}}, "failed": {"a barrier's change between two contacts, against spectra": "an error in a change of 0.23 eV, against a bar of 0.40 and 0.20 for predicting no change, though it beat that against devices"}}, "limits": "This is an ideal, clean and static contact to an undoped sheet, unlike a metal that is evaporated straight onto one. The free sheet's edges are moved rigidly, which leaves out the contact's screening of the gap and the mixing of their states. Barriers read from transistors can be far lower. Only pure Fe, Co and Ni have spin, and no charge density wave is looked for, though a contact's free top layer can relax into one. The sheet can shift one thin slab's work function by up to about 0.3 eV.", "caution": "Some of these results are doubtful; see the notes after them.", "definitions": "The electron barrier is the sheet's conduction edge less the Fermi level, and the hole barrier the Fermi level less its valence edge. The spacing is between the two facing planes of atoms. The work of separation parts the two without letting either relax.", "free_sheet": {"structure": "buckled honeycomb", "lattice_A": [3.559, 3.559], "ionisation_energy_eV": 5.683, "electron_affinity_eV": 3.578}, "values": {"electron_barrier_eV": 0.196, "hole_barrier_eV": 1.909, "work_function_of_slab_underside_eV": 2.87, "vacuum_level_change_on_adding_sheet_eV": 0.946, "rigid_work_of_separation_J_per_m2": 0.855, "spacing_between_outer_planes_A": 2.804}, "cells": [{"contact_thickness": "5 planes", "contact_strains": [0.0319, -0.0071], "area_A2": 54.86, "weight": 0.5, "values": {"electron_barrier_eV": 0.202, "hole_barrier_eV": 1.902, "work_function_of_slab_underside_eV": 2.87, "vacuum_level_change_on_adding_sheet_eV": 0.952, "rigid_work_of_separation_J_per_m2": 0.887, "spacing_between_outer_planes_A": 2.786}, "largest_force_eV_per_A": 0.03, "structure_from_learned_potential": {"cell_A": [[0.0, 6.165, 0.0], [-8.899, -3.083, 0.0], [0.0, 0.0, 26.784]], "symbols": ["As", "As", "As", "As", "As", "As", "As", "As", "As", "As", "Ti", "Ti", "Ti", "Ti", "Ti", "Ti", "N", "N", "N", "N", "N", "N", "Ti", "Ti", "Ti", "Ti", "Ti", "Ti", "N", "N", "N", "N", "N", "N", "Ti", "Ti", "Ti", "Ti", "Ti", "Ti", "N", "N", "N", "N", "N", "N", "Ti", "Ti", "Ti", "Ti", "Ti", "Ti", "N", "N", "N", "N", "N", "N", "Ti", "Ti", "Ti", "Ti", "Ti", "Ti", "N", "N", "N", "N", "N", "N"], "positions_A": [[-7.081, 6.173, 18.405], [-5.318, 7.246, 19.748], [-3.523, 6.207, 18.376], [-1.782, 7.215, 19.78], [-5.411, 9.292, 18.378], [-3.619, 10.33, 19.752], [-0.017, 6.23, 18.36], [1.742, 7.214, 19.784], [-1.857, 9.258, 18.403], [-0.02, 10.324, 19.702], [-0.001, 0.004, 15.42], [-2.988, -0.002, 15.407], [-5.951, -0.005, 15.38], [-0.0, 3.079, 15.36], [-2.947, 3.078, 15.382], [-5.911, 3.081, 15.408], [-7.417, -1.541, 15.497], [-1.48, 1.541, 15.498], [-4.45, 1.54, 15.501], [-7.418, 1.542, 15.495], [-1.478, 4.624, 15.496], [-4.447, 4.623, 15.501], [-7.416, 1.541, 13.373], [-1.483, 4.624, 13.373], [-4.449, -1.541, 13.373], [-7.416, -1.541, 13.373], [-1.483, 1.541, 13.373], [-4.449, 1.541, 13.373], [-5.932, 3.082, 13.382], [-8.898, -3.082, 13.382], [-2.966, 0.0, 13.382], [-5.932, 0.0, 13.382], [-8.898, 0.0, 13.382], [-2.966, 3.082, 13.382], [-5.932, 0.0, 11.269], [-8.898, 0.0, 11.269], [-2.966, 3.082, 11.269], [-5.932, 3.082, 11.269], [-8.898, 3.082, 11.269], [-2.966, 0.0, 11.269], [-4.449, 1.541, 11.261], [-7.416, 1.541, 11.261], [-1.483, 4.624, 11.261], [-4.449, -1.541, 11.261], [-7.416, -1.541, 11.261], [-1.483, 1.541, 11.261], [-4.449, -1.541, 9.161], [-7.416, -1.541, 9.161], [-1.483, 1.541, 9.161], [-4.449, 1.541, 9.161], [-7.416, 1.541, 9.161], [-1.483, 4.624, 9.161], [-2.966, 0.0, 9.151], [-5.932, 0.0, 9.151], [0.0, 3.082, 9.151], [-2.966, 3.082, 9.151], [-5.932, 3.082, 9.151], [0.0, 0.0, 9.151], [-2.966, 3.082, 7.171], [-5.932, 3.082, 7.171], [0.0, 0.0, 7.171], [-2.966, 0.0, 7.171], [-5.932, 0.0, 7.171], [0.0, 3.082, 7.171], [-1.483, 4.624, 7.0], [-4.449, -1.541, 7.0], [-7.416, -1.541, 7.0], [-1.483, 1.541, 7.0], [-4.449, 1.541, 7.0], [-7.416, 1.541, 7.0]]}, "structure_after_dft": {"cell_A": [[0.0, 6.165, 0.0], [-8.899, -3.083, 0.0], [0.0, 0.0, 26.784]], "symbols": ["As", "As", "As", "As", "As", "As", "As", "As", "As", "As", "Ti", "Ti", "Ti", "Ti", "Ti", "Ti", "N", "N", "N", "N", "N", "N", "Ti", "Ti", "Ti", "Ti", "Ti", "Ti", "N", "N", "N", "N", "N", "N", "Ti", "Ti", "Ti", "Ti", "Ti", "Ti", "N", "N", "N", "N", "N", "N", "Ti", "Ti", "Ti", "Ti", "Ti", "Ti", "N", "N", "N", "N", "N", "N", "Ti", "Ti", "Ti", "Ti", "Ti", "Ti", "N", "N", "N", "N", "N", "N"], "positions_A": [[-7.009, 6.163, 18.238], [-5.307, 7.246, 19.633], [-3.511, 6.206, 18.275], [-1.761, 7.223, 19.644], [-5.418, 9.291, 18.272], [-3.626, 10.325, 19.635], [-0.014, 6.25, 18.222], [1.733, 7.221, 19.646], [-1.925, 9.248, 18.236], [-0.021, 10.301, 19.458], [-0.0, 0.009, 15.444], [-3.012, -0.0, 15.45], [-5.985, -0.001, 15.436], [0.0, 3.089, 15.391], [-2.914, 3.082, 15.438], [-5.888, 3.085, 15.45], [-7.42, -1.547, 15.483], [-1.48, 1.536, 15.482], [-4.453, 1.535, 15.494], [-7.422, 1.54, 15.493], [-1.475, 4.622, 15.494], [-4.446, 4.617, 15.494], [-7.416, 1.541, 13.404], [-1.483, 4.624, 13.404], [-4.449, -1.541, 13.404], [-7.416, -1.541, 13.404], [-1.483, 1.541, 13.404], [-4.449, 1.541, 13.404], [-5.932, 3.082, 13.4], [-8.898, -3.082, 13.4], [-2.966, 0.0, 13.4], [-5.932, 0.0, 13.4], [-8.898, 0.0, 13.4], [-2.966, 3.082, 13.4], [-5.932, 0.0, 11.281], [-8.898, 0.0, 11.281], [-2.966, 3.082, 11.281], [-5.932, 3.082, 11.281], [-8.898, 3.082, 11.281], [-2.966, 0.0, 11.281], [-4.449, 1.541, 11.292], [-7.416, 1.541, 11.292], [-1.483, 4.624, 11.292], [-4.449, -1.541, 11.292], [-7.416, -1.541, 11.292], [-1.483, 1.541, 11.292], [-4.449, -1.541, 9.191], [-7.416, -1.541, 9.191], [-1.483, 1.541, 9.191], [-4.449, 1.541, 9.191], [-7.416, 1.541, 9.191], [-1.483, 4.624, 9.191], [-2.966, 0.0, 9.18], [-5.932, 0.0, 9.18], [0.0, 3.082, 9.18], [-2.966, 3.082, 9.18], [-5.932, 3.082, 9.18], [0.0, 0.0, 9.18], [-2.966, 3.082, 7.196], [-5.932, 3.082, 7.196], [0.0, 0.0, 7.196], [-2.966, 0.0, 7.196], [-5.932, 0.0, 7.196], [0.0, 3.082, 7.196], [-1.483, 4.624, 7.038], [-4.449, -1.541, 7.038], [-7.416, -1.541, 7.038], [-1.483, 1.541, 7.038], [-4.449, 1.541, 7.038], [-7.416, 1.541, 7.038]]}}, {"contact_thickness": "6 planes", "contact_strains": [0.0319, -0.0071], "area_A2": 54.86, "weight": 0.5, "values": {"electron_barrier_eV": 0.19, "hole_barrier_eV": 1.915, "work_function_of_slab_underside_eV": 2.871, "vacuum_level_change_on_adding_sheet_eV": 0.941, "rigid_work_of_separation_J_per_m2": 0.824, "spacing_between_outer_planes_A": 2.822}, "largest_force_eV_per_A": 0.028, "structure_from_learned_potential": {"cell_A": [[0.0, 6.165, 0.0], [-8.899, -3.083, 0.0], [0.0, 0.0, 28.906]], "symbols": ["As", "As", "As", "As", "As", "As", "As", "As", "As", "As", "Ti", "Ti", "Ti", "Ti", "Ti", "Ti", "N", "N", "N", "N", "N", "N", "Ti", "Ti", "Ti", "Ti", "Ti", "Ti", "N", "N", "N", "N", "N", "N", "Ti", "Ti", "Ti", "Ti", "Ti", "Ti", "N", "N", "N", "N", "N", "N", "Ti", "Ti", "Ti", "Ti", "Ti", "Ti", "N", "N", "N", "N", "N", "N", "Ti", "Ti", "Ti", "Ti", "Ti", "Ti", "N", "N", "N", "N", "N", "N", "Ti", "Ti", "Ti", "Ti", "Ti", "Ti", "N", "N", "N", "N", "N", "N"], "positions_A": [[-15.382, 0.043, 20.496], [-13.642, 1.05, 21.902], [-11.878, 0.069, 20.478], [-10.121, 1.05, 21.906], [-13.726, 3.091, 20.521], [-11.881, 4.158, 21.81], [-8.377, 0.045, 20.498], [-6.586, 1.084, 21.872], [-10.036, 3.089, 20.522], [-8.277, 4.165, 21.87], [-0.019, -0.004, 17.499], [-2.966, -0.002, 17.478], [-5.912, -0.004, 17.501], [0.022, 3.082, 17.526], [-2.966, 3.088, 17.537], [-5.954, 3.081, 17.525], [-7.416, -1.541, 17.622], [-1.486, 1.542, 17.618], [-4.444, 1.543, 17.618], [-7.413, 1.542, 17.622], [-1.485, 4.625, 17.616], [-4.445, 4.625, 17.616], [-7.416, 1.541, 15.489], [-1.483, 4.624, 15.489], [-4.449, -1.541, 15.489], [-7.416, -1.541, 15.489], [-1.483, 1.541, 15.489], [-4.449, 1.541, 15.489], [-5.932, 3.082, 15.506], [-8.898, -3.082, 15.506], [-2.966, 0.0, 15.506], [-5.932, 0.0, 15.506], [-8.898, 0.0, 15.506], [-2.966, 3.082, 15.506], [-5.932, 0.0, 13.413], [-8.898, 0.0, 13.413], [-2.966, 3.082, 13.413], [-5.932, 3.082, 13.413], [-8.898, 3.082, 13.413], [-2.966, 0.0, 13.413], [-4.449, 1.541, 13.36], [-7.416, 1.541, 13.36], [-1.483, 4.624, 13.36], [-4.449, -1.541, 13.36], [-7.416, -1.541, 13.36], [-1.483, 1.541, 13.36], [-4.449, -1.541, 11.243], [-7.416, -1.541, 11.243], [-1.483, 1.541, 11.243], [-4.449, 1.541, 11.243], [-7.416, 1.541, 11.243], [-1.483, 4.624, 11.243], [-2.966, 0.0, 11.285], [-5.932, 0.0, 11.285], [0.0, 3.082, 11.285], [-2.966, 3.082, 11.285], [-5.932, 3.082, 11.285], [0.0, 0.0, 11.285], [-2.966, 3.082, 9.165], [-5.932, 3.082, 9.165], [0.0, 0.0, 9.165], [-2.966, 0.0, 9.165], [-5.932, 0.0, 9.165], [0.0, 3.082, 9.165], [-1.483, 4.624, 9.147], [-4.449, -1.541, 9.147], [-7.416, -1.541, 9.147], [-1.483, 1.541, 9.147], [-4.449, 1.541, 9.147], [-7.416, 1.541, 9.147], [-1.483, 1.541, 7.172], [-4.449, 1.541, 7.172], [-7.416, 1.541, 7.172], [-1.483, 4.624, 7.172], [-4.449, -1.541, 7.172], [-7.416, -1.541, 7.172], [0.0, 3.082, 7.0], [-2.966, 3.082, 7.0], [-5.932, 3.082, 7.0], [0.0, 0.0, 7.0], [-2.966, 0.0, 7.0], [-5.932, 0.0, 7.0]]}, "structure_after_dft": {"cell_A": [[0.0, 6.165, 0.0], [-8.899, -3.083, 0.0], [0.0, 0.0, 28.906]], "symbols": ["As", "As", "As", "As", "As", "As", "As", "As", "As", "As", "Ti", "Ti", "Ti", "Ti", "Ti", "Ti", "N", "N", "N", "N", "N", "N", "Ti", "Ti", "Ti", "Ti", "Ti", "Ti", "N", "N", "N", "N", "N", "N", "Ti", "Ti", "Ti", "Ti", "Ti", "Ti", "N", "N", "N", "N", "N", "N", "Ti", "Ti", "Ti", "Ti", "Ti", "Ti", "N", "N", "N", "N", "N", "N", "Ti", "Ti", "Ti", "Ti", "Ti", "Ti", "N", "N", "N", "N", "N", "N", "Ti", "Ti", "Ti", "Ti", "Ti", "Ti", "N", "N", "N", "N", "N", "N"], "positions_A": [[-15.379, 0.034, 20.388], [-13.631, 1.046, 21.762], [-11.877, 0.072, 20.352], [-10.123, 1.044, 21.764], [-13.761, 3.08, 20.362], [-11.882, 4.137, 21.613], [-8.377, 0.036, 20.387], [-6.579, 1.068, 21.747], [-9.998, 3.078, 20.363], [-8.28, 4.153, 21.744], [-0.042, -0.002, 17.514], [-2.966, 0.002, 17.479], [-5.89, -0.002, 17.516], [0.036, 3.083, 17.529], [-2.967, 3.089, 17.525], [-5.97, 3.083, 17.529], [-7.418, -1.546, 17.587], [-1.489, 1.544, 17.584], [-4.444, 1.544, 17.584], [-7.414, 1.536, 17.586], [-1.486, 4.615, 17.577], [-4.446, 4.616, 17.578], [-7.416, 1.541, 15.484], [-1.483, 4.624, 15.484], [-4.449, -1.541, 15.484], [-7.416, -1.541, 15.484], [-1.483, 1.541, 15.484], [-4.449, 1.541, 15.484], [-5.932, 3.082, 15.507], [-8.898, -3.082, 15.507], [-2.966, 0.0, 15.507], [-5.932, 0.0, 15.507], [-8.898, 0.0, 15.507], [-2.966, 3.082, 15.507], [-5.932, 0.0, 13.406], [-8.898, 0.0, 13.406], [-2.966, 3.082, 13.406], [-5.932, 3.082, 13.406], [-8.898, 3.082, 13.406], [-2.966, 0.0, 13.406], [-4.449, 1.541, 13.37], [-7.416, 1.541, 13.37], [-1.483, 4.624, 13.37], [-4.449, -1.541, 13.37], [-7.416, -1.541, 13.37], [-1.483, 1.541, 13.37], [-4.449, -1.541, 11.269], [-7.416, -1.541, 11.269], [-1.483, 1.541, 11.269], [-4.449, 1.541, 11.269], [-7.416, 1.541, 11.269], [-1.483, 4.624, 11.269], [-2.966, 0.0, 11.311], [-5.932, 0.0, 11.311], [0.0, 3.082, 11.311], [-2.966, 3.082, 11.311], [-5.932, 3.082, 11.311], [0.0, 0.0, 11.311], [-2.966, 3.082, 9.213], [-5.932, 3.082, 9.213], [0.0, 0.0, 9.213], [-2.966, 0.0, 9.213], [-5.932, 0.0, 9.213], [0.0, 3.082, 9.213], [-1.483, 4.624, 9.174], [-4.449, -1.541, 9.174], [-7.416, -1.541, 9.174], [-1.483, 1.541, 9.174], [-4.449, 1.541, 9.174], [-7.416, 1.541, 9.174], [-1.483, 1.541, 7.209], [-4.449, 1.541, 7.209], [-7.416, 1.541, 7.209], [-1.483, 4.624, 7.209], [-4.449, -1.541, 7.209], [-7.416, -1.541, 7.209], [0.0, 3.082, 7.049], [-2.966, 3.082, 7.049], [-5.932, 3.082, 7.049], [0.0, 0.0, 7.049], [-2.966, 0.0, 7.049], [-5.932, 0.0, 7.049]]}}], "notes_on_the_results": {"notes": ["in the slab's own method the sheet's conduction edge lies at +0.02 eV from the Fermi level, so with 0.1 eV of smearing electrons enter that band and hold the Fermi level there; the electron barrier uses HSE06's edge with its spin–orbit shift, which lies at +0.17 eV from that one", "some of the sheet's atoms lie about a bond's length from the contact's, so mixed states may lie in its gap"]}, "run_times": ["starting structure from the learned potential PET-MAD, 2 runs (70 to 82 atoms): 29 to 43 s each on 16 vCPUs (AMD EPYC, Intel Xeon).", "r²SCAN+rVV10 relaxation in our DFT code, 2 runs (70 to 82 atoms): 162 to 223 s each on 16 vCPUs (AMD EPYC).", "r²SCAN+rVV10 single point in our DFT code, 2 runs (70 to 82 atoms): 96 to 139 s each on 60 vCPUs (AMD EPYC).", "r²SCAN+rVV10 single points on the whole and its two parts in our DFT code, 2 runs (70 to 82 atoms): 137 to 143 s each on 16 vCPUs (AMD EPYC)."]}